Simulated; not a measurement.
{"formula": "Cm2SiBr2", "space_group": "P-3m1", "property": "relaxed structure and formation energy", "method": {"name": "r²SCAN+rVV10", "program": "dft", "known_error": "On compounds of Pa to Cm in our tests, with or without rVV10, it missed over 50 measured formation enthalpies by 0.07 to 0.08 eV per atom and 147 volumes by 2.2% on average."}, "notes": ["DFT took every step of the relaxation. No distortion of lower symmetry was looked for, except any that an order of spins or orbitals brings, so the crystal may be unstable against one.", "The values with spin–orbit coupling rest on a further run, with no atom moved and the spins started along c. All the others leave it out. With Pa to Cm we haven't tested the coupling's effect on the formation energy against measurement, and it can differ much between functionals and between programs.", "The hull is built from a list of measured and predicted phases of these elements, in the same method. Most of those were relaxed by a learned potential and then loosely by DFT, which in a few left the potential's cell as it was.", "In our tests the cohesive energies of Th to Cm missed by up to 1 eV per atom.", "The density takes Cm's mass number as 247.", "The states at the Fermi level are averaged over about 0.1 eV.", "Our list of phases has no other structure of this formula, so none was compared.", "Nearly all the compounds of Cm from which the hull is built are copies of like elements' compounds, so a missing competing phase is likelier than usual.", "Curium has no stable isotope, so this crystal is radioactive.", "Without a U, r²SCAN+rVV10 can turn an insulating oxide or halide with moments into a metal."], "caution": "Some of these results are doubtful; see the notes after them.", "structure": {"cell": {"a": 4.177, "c": 9.891}, "sites": [["Cm", "2d", "1/3", "2/3", 0.1649], ["Si", "1a", 0, 0, 0], ["Br", "2d", "1/3", "2/3", 0.655]], "relaxed_in": "r²SCAN+rVV10", "before_relaxation": {"source": "a guess, made by putting other elements into another crystal's structure, with its cell estimated from like compounds, by learned potentials and a fit to DFT's volumes", "space_group": "P-3m1", "cell": {"a": 4.191, "c": 10.155}, "sites": [["Cm", "2d", "1/3", "2/3", 0.1576], ["Si", "1a", 0, 0, 0], ["Br", "2d", "1/3", "2/3", 0.6693]]}}, "values": {"formation_energy_eV_per_atom": -1.421, "energy_above_hull_meV_per_atom": 8, "cohesive_energy_eV_per_atom": 4.63, "band_gap_eV": 0.0, "states_at_fermi_level_per_eV_per_atom": 0.12, "unenhanced_sommerfeld_coefficient_mJ_per_K2_per_mol_of_atoms": 0.29, "density_g_per_cm3": 7.58, "volume_Å3_per_atom": 29.9, "magnetic_order": "ferromagnetic", "kind_of_order_is_decided_in_this_method": false, "net_moment_μB_per_formula_unit": 14.0, "formation_energy_with_spin_orbit_eV_per_atom": -1.4, "band_gap_with_spin_orbit_eV": 0.0, "states_at_fermi_level_with_spin_orbit_per_eV_per_atom": 0.12, "dimensions_of_bonding": 2, "is_polar": false, "nearest_neighbours_Å": {"Cm–Si": 2.91, "Cm–Br": 3.0}, "neighbours": {"Cm": "3 Si at 2.91 Å and 3 Br at 3.00 Å", "Si": "6 Cm at 2.91 Å [octahedron]", "Br": "3 Cm at 3.00 Å"}, "lowest_mixture_of_other_formulas": [{"formula": "Cm3SiBr3", "space_group": "I4_132", "share_of_atoms": 0.467, "formation_energy_eV_per_atom": -1.457, "structure_is_by_analogy": true}, {"formula": "CmBr3", "space_group": "Cmcm", "share_of_atoms": 0.267, "formation_energy_eV_per_atom": -2.057, "structure_is_by_analogy": true}, {"formula": "CmSi", "space_group": "Cmcm", "share_of_atoms": 0.267, "formation_energy_eV_per_atom": -0.75, "structure_is_by_analogy": true}], "energy_above_that_mixture_meV_per_atom": 8}, "notes_on_the_results": {"notes": ["Another state ties with parallel spins, which are shown by convention.", "Through its 3 Br, Cm shares corners with 6 Cm (Cm–Br–Cm 88°). That count leaves out Si.", "The strongest bonds, judged by their lengths, form layers, and the shortest contact between those is Br–Br at 3.90 Å.", "The formation energy is relative to antiferromagnetic distorted double hcp Cm, diamond Si and solid Br₂.", "The relaxed crystal is itself among the listed phases, one built by analogy with a form of Gd₂GeBr₂.", "The magnetic order is undecided, since the lowest states are too close to rank with confidence.", "The gap depends on the order: in r²SCAN+rVV10 and on the same k-points, another state, with opposed spins and no net moment, has a gap of 0.23 eV.", "It has no gap, as the valence and conduction bands overlap, by at least 0.37 eV.", "With spin–orbit coupling it has no gap, as the valence and conduction bands, of both spins together, overlap by at least 0.38 eV. Without it there is none, as they overlap by at least 0.37 eV. The two overlaps come from different k-points, so a change in them needn't all be the coupling's.", "r²SCAN+rVV10 can choose the wrong magnetic order in a metal."]}, "run_times": {"relaxation_and_ground_state": ["r²SCAN+rVV10 single point, 3 runs (5 atoms, spin-polarised): from 35 s (72 k-points) to 56 s (400 k-points, light settings) on 4 vCPUs (Intel Xeon), summing to 2.3 min.", "r²SCAN+rVV10 single point, 6 runs (10 atoms, 200 k-points, spin-polarised, light settings): 6 to 36 s each on 16 vCPUs, summing to 2.3 min.", "r²SCAN+rVV10 relaxation, 4 runs (spin-polarised): from 28 s (10 atoms, 288 k-points, 2 steps) to 2.0 min (5 atoms, 576 k-points, 7 steps) on 16 vCPUs, summing to 5.1 min.", "r²SCAN+rVV10 single point with band energies, 3 runs (5 atoms, 576 k-points, spin-polarised): from 26 s (bands at 30 k-points) to 55 s (bands at 612 k-points) on 16 vCPUs (Intel Xeon), summing to 1.9 min.", "r²SCAN+rVV10 single point with band energies (5 atoms, 576 k-points, bands at 9 k-points, spin-polarised): 75 s on 4 vCPUs (Intel Xeon).", "r²SCAN+rVV10 single point with density of states (5 atoms, 144 k-points, 1,152-point k-mesh for the density of states, spin-polarised): 18 s on 16 vCPUs (Intel Xeon).", "r²SCAN+rVV10+SOC single point with density of states (5 atoms, 144 k-points, 1,152-point k-mesh for the density of states): 87 s on 16 vCPUs (Intel Xeon).", "r²SCAN+rVV10+SOC single point with band energies (5 atoms, 144 k-points, bands at 12 k-points): 24 s on 16 vCPUs (AMD EPYC).", "Together these used 3.3 vCPU-hours."]}}